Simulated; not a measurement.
{"material": "amorphous HfAl₂O₅", "defect": "P in place of O", "method": "These results are calculated by density functional theory, in the hybrid HSE06 unless a key names another functional. The film is modelled by 6 periodic cells, with no surface, which were chosen from 8 for a low energy and a wide gap. First the learned potential PET-MAD-S 1.6 quenched them from the melt at about 70 K/ps, with springs to keep hot anions from pairing. r²SCAN then aged each by keeping whichever of over 100 local disturbances lowered it, and r²SCAN+rVV10 relaxed it to zero stress. Plain r²SCAN then relaxed its atoms once more. Each site is a random O atom of a cell. The film only relaxes about the defect, and isn't melted or annealed with it, so an impurity that was there during growth may be bonded otherwise. Our plane-wave PAW DFT code relaxed each charge at fixed volume and spin, first in r²SCAN (500 eV) from distorted starts and from the neighbouring charges' structures, and then in HSE06 (450 eV) from the best of those, at the k-point (¼, ¼, ¼), with Γ too for the band edges. Spin–orbit coupling and zero-point motion are left out. Charged cells have Kumagai and Oba's correction, and vertical levels that of Gake et al., both in our own code, with the film's dielectric constants from perturbation theory in r²SCAN, at Γ in one to three of its cells.", "known_error": "In our tests, mostly on vacancies, H and main-group guests in oxides and nitrides, a site's thermodynamic level in HSE06 moved by 0.05 eV in VASP at the same structures (root mean square), by 0.2 in a cell four times as large, and by 0.2 with 60% more starts, which moved a mean of six sites by 0.1. Most hardly moved, and a few by 1 eV or more. Those starts moved HSE06's vertical levels by 0.4 eV, and formation energies in both HSE06 and r²SCAN by 0.2, apart from two sites in Si₃N₄. Where we compared them, HSE06's gaps of such cells lay from about 1.5 eV under measured ones (SiO₂ and AlN) to about 1 over (Nb₂O₅), so whether a level near an edge is in a real film's gap isn't settled.", "check_against_measurements": "In HSE06, eleven vertical levels in amorphous oxides were 0.9 eV from measured absorption, photoemission and detrapping energies (root mean square), which misses our bar of 0.6, though an absorption also has the attraction that these leave out. The error in a change was 1.2 eV, against 2.1 for predicting none. HSE06's thermodynamic levels in two silicate glasses failed against redox potentials in melts: under 80% of pairs were in order, and changes were worse than predicting none. A melt compensates each charge and these cells don't, and the errors follow the defect's charge, by about 1 eV for each unit.", "definitions": "A level is the Fermi level at which two relaxed charges are equal in energy, whatever barrier lies between them. A vertical level keeps the atoms of its first charge, and has no attraction between electron and hole. Each method's edges are its own highest filled and lowest empty levels of the same cell with nothing added. They can be tail states, and they and the film's own traps can lie on the miscoordinated atoms that a fast quench leaves. U is the level at which a charge gains an electron less that at which it loses one. It is given only at sites where every carrier is on or beside the defect, so its mean needn't be the difference of the mean levels. A carrier counts as spread if under about half of it lies in a sphere of 15 atoms' volume. So small a cell can't hold a shallow, hydrogen-like state. A state with no unpaired electron is spin-restricted. Each method has its own state of each charge, which is the lowest that it found, except that one with a spread carrier has to be 0.7 eV lower to count, and one with a carrier trapped elsewhere 0.5 eV. Charges that weren't tried can be lower, as the film itself can trap further carriers. A bond is any contact within 0.45 Å of the covalent radii's sum that no third atom bridges at over 80°. Formation energies have the Fermi level at the method's own valence edge, and exchange atoms with black P and O₂ molecules. They leave out what the glass itself gained, where undoing the defect shows a gain. An atom's spin or share is that in its Voronoi cell.", "charges_tried": ["+1", "0", "−1"], "site": "1 of 6", "place_angstrom": [8.94, 0.54, 5.42], "bonds_of_the_O_that_was_there_in_r2scan": "Al at 1.73, Al at 1.75, Al at 1.82 Å", "the_host_cells_atoms_by_number_of_bonds_in_r2scan": {"Al": {"4": 7, "5": 19, "6": 2}, "Hf": {"5": 1, "6": 4, "7": 8, "8": 1}, "O": {"2": 2, "3": 48, "4": 20}}, "structure_before_relaxing_made_from_the_r2scan_host": {"lattice_angstrom": [[10.701, 0.429, -0.087], [0.432, 10.55, 0.058], [-0.091, 0.06, 11.03]], "positions_angstrom": {"Al1": [8.18, 1.33, 3.96], "Al2": [1.84, 8.14, 5.42], "Al3": [6.03, 7.65, 1.26], "Al4": [7.5, 6.1, 3.25], "Al5": [4.05, 1.26, 1.24], "Al6": [1.04, 1.0, 4.58], "Al7": [5.02, 3.07, 10.17], "Al8": [5.67, 1.06, 7.17], "Al9": [3.54, 5.79, 11.49], "Al10": [9.41, 4.62, 0.32], "Al11": [4.93, 4.91, 3.36], "Al12": [7.87, 7.43, 9.69], "Al13": [9.04, 1.75, 6.68], "Al14": [6.92, 3.25, 7.72], "Al15": [5.75, 8.58, 8.24], "Al16": [3.57, 0.97, 8.9], "Al17": [7.53, 7.32, 6.59], "Al18": [1.52, 2.68, 6.97], "Al19": [4.56, 9.72, 5.93], "Al20": [3.55, 9.8, 3.42], "Al21": [8.38, 9.15, 2.15], "Al22": [6.75, 5.09, 10.49], "Al23": [5.56, 7.41, 4.66], "Al24": [1.27, 4.99, 5.55], "Al25": [7.17, 3.0, 2.05], "Al26": [10.53, 2.21, 2.16], "Al27": [9.54, 9.46, 4.95], "Al28": [5.02, 1.67, 4.08], "Hf29": [1.59, 10.29, 7.63], "Hf30": [3.28, 8.94, -0.15], "Hf31": [6.68, 10.73, 10.71], "Hf32": [8.6, 4.65, 5.59], "Hf33": [10.26, 10.85, 10.45], "Hf34": [10.01, 4.77, 8.39], "Hf35": [0.98, 8.99, 2.26], "Hf36": [10.34, 6.63, 2.71], "Hf37": [1.98, 3.88, 2.41], "Hf38": [4.54, 4.37, 6.23], "Hf39": [2.85, 7.07, 8.22], "Hf40": [10.35, 7.93, 7.48], "Hf41": [1.39, 2.87, 10.62], "Hf42": [0.49, 6.99, 10.68], "O43": [7.77, 4.12, 0.75], "O44": [2.21, -0.12, 9.38], "O45": [5.91, 6.91, 2.87], "O46": [2.28, 8.47, 3.8], "O47": [3.92, 5.57, 7.66], "O48": [8.78, 2.19, 2.43], "O49": [4.36, 7.45, 0.81], "O50": [1.09, 3.23, 8.57], "O51": [11.25, 6.41, 8.71], "O52": [6.91, 9.18, 9.52], "O53": [6.84, 9.27, 1.28], "O54": [7.34, 1.5, 7.35], "O55": [7.25, 6.62, 4.98], "O56": [9.96, 6.26, 0.68], "O57": [0.4, 1.39, 6.24], "O58": [4.9, 4.82, 10.82], "O59": [1.22, 8.4, 8.51], "O60": [2.63, 2.28, 1.32], "O61": [0.47, 9.01, 6.15], "O62": [5.11, 2.75, 7.21], "O63": [5.61, 2.14, 0.77], "O64": [2.95, 10.68, 4.95], "O65": [8.56, 2.8, 5.08], "O66": [6.7, 4.52, 6.45], "O67": [4.15, 0.7, 2.89], "O68": [4.6, 5.9, 4.83], "O69": [1.1, 2.42, 3.57], "O70": [1.18, 7.02, 1.69], "O71": [2.02, 4.62, 0.33], "O72": [8.42, 10.05, 3.61], "O73": [3.07, 8.68, 6.64], "O74": [6.48, 3.74, 9.33], "O75": [4.26, 8.16, 9.1], "O76": [5.04, 10.22, 7.71], "O77": [9.79, 9.53, 1.17], "O78": [8.03, 0.95, 10.65], "O79": [5.19, 0.65, 5.5], "O80": [3.66, 5.06, 2.17], "O81": [6.91, 6.78, 0.01], "O82": [4.58, 10.53, 11.15], "O83": [8.78, 3.42, 7.53], "O84": [1.17, 5.21, 3.82], "O85": [10.11, 3.74, 10.13], "O86": [3.32, 2.5, 9.88], "O87": [9.06, 6.25, 7.04], "O88": [5.36, 1.34, 9.22], "O89": [10.69, 4.52, 6.23], "O90": [0.11, 0.19, 3.27], "O91": [10.96, 1.52, 0.46], "O92": [6.58, 1.87, 3.36], "O93": [1.4, 6.61, 6.29], "O94": [8.47, 5.59, 9.7], "O95": [8.76, 8.59, 6.32], "O96": [2.52, 6.86, 10.29], "O97": [2.85, 9.69, 1.76], "O98": [2.57, 1.3, 7.43], "O99": [10.47, 8.35, 3.78], "O100": [6.9, 7.16, 8.23], "O101": [4.43, 3.36, 4.22], "O102": [6.62, 4.52, 2.99], "O103": [9.51, 8.24, 9.44], "O104": [2.5, 3.84, 6.05], "O105": [8.4, 7.4, 2.43], "O106": [5.84, 8.25, 6.37], "O107": [10.1, 0.73, 8.36], "O108": [1.08, 8.97, 11.05], "O109": [10.76, 3.94, 1.51], "O110": [9.09, 5.32, 3.73], "O111": [4.79, 8.92, 4.29], "P112": [8.94, 0.54, 5.42]}}, "gap_in_hse06_ev": 5.98, "gap_in_r2scan_ev": 4.72, "levels": [{"charges": "+1/0", "above_valence_edge_in_hse06_ev": 4.04, "below_conduction_edge_in_hse06_ev": 1.94, "above_valence_edge_in_r2scan_ev": 3.03}, {"charges": "0/−1", "above_valence_edge_in_hse06_ev": 3.09, "below_conduction_edge_in_hse06_ev": 2.89, "above_valence_edge_in_r2scan_ev": 2.22}, {"charges": "+1/−1", "above_valence_edge_in_hse06_ev": 3.56, "below_conduction_edge_in_hse06_ev": 2.42, "above_valence_edge_in_r2scan_ev": 2.63}], "vertical_levels": [{"from_charge": "0", "to_charge": "+1", "above_valence_edge_in_hse06_ev": 1.19, "below_conduction_edge_in_hse06_ev": 4.79}, {"from_charge": "0", "to_charge": "−1", "above_valence_edge_in_hse06_ev": 4.36, "below_conduction_edge_in_hse06_ev": 1.62}, {"from_charge": "−1", "to_charge": "0", "above_valence_edge_in_hse06_ev": 1.39, "below_conduction_edge_in_hse06_ev": 4.59}], "u_by_charge_in_hse06_ev": {"0": -0.95}, "states_in_hse06": [{"charge": "+1", "unpaired_electrons": 0, "carriers": "on or beside the defect", "lowest_of_the_charges_tried_at_fermi_levels": "below 3.56 eV", "formation_energy_in_r2scan_ev": 3.84, "correction_included_in_hse06_ev": 0.2, "bonds_of_the_added_P": "O at 1.76, Al at 2.29, Hf at 2.78 Å", "new_bonds_between_anions": ["O107–P112 at 1.76 Å"], "other_minima": [{"uncorrected_energy_over_this_in_hse06_ev": 0.26, "unpaired_electrons": 0}], "unpaired_electrons_tried_in_either_method": [0, 2], "starts": {"HSE06": 2, "r²SCAN": 17}, "largest_force_ev_per_angstrom": 0.031, "relaxed_positions_of_atoms_that_moved_over_0.15_angstrom": {"Al1": [8.13, 1.39, 3.75], "Al2": [2.0, 8.06, 5.46], "Al8": [5.6, 1.1, 7.05], "Al10": [9.31, 4.76, 0.2], "Al17": [7.66, 7.46, 6.48], "Al21": [8.39, 9.12, 2.36], "Al25": [7.04, 3.02, 1.91], "Al26": [10.43, 2.55, 2.13], "Al27": [9.93, 9.45, 4.8], "Hf29": [1.74, 10.21, 7.66], "Hf33": [10.19, 10.9, 10.83], "Hf35": [1.02, 8.81, 2.38], "Hf36": [10.31, 6.42, 2.64], "Hf40": [10.39, 8.07, 7.54], "O44": [2.52, -0.27, 9.34], "O46": [2.4, 8.33, 3.82], "O53": [6.9, 9.24, 1.42], "O54": [7.23, 1.57, 7.13], "O56": [9.86, 6.36, 0.62], "O59": [1.37, 8.34, 8.53], "O61": [0.63, 9.0, 6.09], "O65": [8.72, 2.41, 5.07], "O66": [6.66, 4.36, 6.28], "O69": [0.98, 2.22, 3.48], "O72": [8.51, 10.14, 3.85], "O75": [4.42, 8.06, 9.1], "O77": [9.81, 9.58, 1.43], "O78": [7.95, 1.02, 11.02], "O82": [4.64, 10.5, 11.31], "O90": [-0.16, -0.22, 3.81], "O91": [10.93, 1.71, 0.63], "O95": [8.92, 8.71, 6.17], "O99": [10.51, 8.14, 3.74], "O100": [7.09, 7.3, 8.15], "O107": [10.8, 0.87, 8.99], "O109": [10.69, 4.26, 1.66], "O110": [9.03, 5.19, 3.74], "P112": [9.4, 0.15, 8.2]}}, {"charge": "0", "unpaired_electrons": 1, "carriers": "on or beside the defect", "formation_energy_in_r2scan_ev": 6.87, "bonds_of_the_added_P": "Al at 2.31, Hf at 2.62, Hf at 2.67, Hf at 2.73 Å", "atoms_with_most_spin": [{"atom": "P112", "spin": 0.63}, {"atom": "O107", "spin": 0.12, "from_the_added_atom_angstrom": 2.6, "bonds": "Hf at 2.06, Hf at 2.16, Hf at 2.17 Å"}], "unpaired_electrons_tried_in_either_method": [1], "starts": {"HSE06": 1, "r²SCAN": 19}, "largest_force_ev_per_angstrom": 0.011, "relaxed_positions_of_atoms_that_moved_over_0.15_angstrom": {"Al1": [8.11, 1.4, 3.78], "Al2": [1.98, 8.14, 5.5], "Al8": [5.64, 1.1, 7.01], "Al10": [9.33, 4.77, 0.23], "Al16": [3.71, 0.96, 8.83], "Al17": [7.67, 7.45, 6.48], "Al21": [8.41, 9.13, 2.37], "Al25": [7.03, 3.03, 1.92], "Al26": [10.38, 2.6, 2.22], "Al27": [9.94, 9.47, 4.81], "Hf29": [1.6, 10.34, 7.92], "Hf33": [10.23, 10.97, 10.8], "Hf35": [1.01, 8.85, 2.38], "Hf36": [10.32, 6.44, 2.64], "Hf39": [3.02, 7.09, 8.23], "Hf40": [10.4, 8.08, 7.53], "Hf41": [1.33, 2.62, 10.46], "O44": [2.64, -0.36, 9.32], "O48": [8.69, 2.32, 2.41], "O53": [6.91, 9.23, 1.43], "O54": [7.27, 1.58, 7.12], "O56": [9.86, 6.4, 0.61], "O59": [1.37, 8.36, 8.53], "O61": [0.61, 9.07, 6.15], "O65": [8.73, 2.41, 5.11], "O66": [6.68, 4.37, 6.31], "O69": [0.96, 2.25, 3.52], "O72": [8.51, 10.15, 3.86], "O73": [3.25, 8.61, 6.66], "O75": [4.49, 8.02, 9.1], "O77": [9.81, 9.6, 1.41], "O78": [7.97, 1.03, 11.04], "O82": [4.67, 10.47, 11.35], "O85": [10.18, 3.89, 10.17], "O90": [-0.17, -0.19, 3.85], "O91": [10.88, 1.73, 0.78], "O95": [8.94, 8.66, 6.12], "O99": [10.5, 8.18, 3.73], "O100": [7.12, 7.31, 8.15], "O107": [11.17, 1.34, 9.35], "O109": [10.58, 4.3, 1.71], "P112": [9.23, 0.06, 8.21]}}, {"charge": "−1", "unpaired_electrons": 0, "lowest_of_the_charges_tried_at_fermi_levels": "above 3.56 eV", "formation_energy_in_r2scan_ev": 9.1, "correction_included_in_hse06_ev": -0.04, "bonds_of_the_added_P": "Al at 2.23, Al at 2.40, Hf at 2.57, Al at 2.70, Hf at 2.76 Å", "unpaired_electrons_tried_in_either_method": [0], "starts": {"HSE06": 2, "r²SCAN": 11}, "largest_force_ev_per_angstrom": 0.034, "relaxed_positions_of_atoms_that_moved_over_0.15_angstrom": {"Al1": [8.11, 1.34, 3.82], "Al2": [1.88, 8.02, 5.55], "Al7": [5.07, 3.2, 10.23], "Al8": [5.53, 1.17, 7.16], "Al11": [4.86, 4.87, 3.18], "Al13": [9.04, 1.52, 7.03], "Al15": [5.81, 8.43, 8.13], "Al16": [3.57, 0.97, 9.27], "Al17": [7.36, 6.68, 6.66], "Al18": [2.02, 2.66, 7.06], "Al19": [4.32, 10.08, 5.88], "Al23": [5.44, 7.29, 4.73], "Al24": [1.45, 5.25, 5.65], "Al27": [9.05, 8.94, 4.9], "Al28": [4.87, 1.72, 3.9], "Hf29": [1.64, 10.4, 7.77], "Hf32": [8.97, 4.35, 5.58], "Hf34": [10.17, 4.74, 8.36], "Hf36": [10.33, 6.48, 2.67], "Hf37": [2.14, 3.83, 2.54], "Hf38": [4.56, 4.89, 6.62], "Hf39": [2.95, 7.18, 8.21], "Hf40": [10.15, 7.94, 7.46], "O44": [2.03, 0.09, 9.6], "O46": [2.16, 8.49, 3.91], "O47": [3.94, 5.5, 8.37], "O49": [4.46, 7.53, 0.69], "O50": [1.28, 3.18, 8.57], "O55": [7.21, 6.86, 4.86], "O57": [0.86, 1.52, 6.35], "O58": [5.0, 4.86, 10.93], "O61": [0.47, 6.89, 5.91], "O62": [5.23, 3.04, 7.13], "O64": [3.03, 10.81, 4.73], "O65": [8.77, 2.33, 5.18], "O66": [6.98, 4.75, 6.47], "O67": [4.31, 0.5, 2.74], "O68": [4.71, 5.63, 4.73], "O72": [8.25, 10.08, 3.75], "O73": [2.91, 9.06, 6.68], "O75": [4.24, 8.45, 9.05], "O76": [5.55, 9.91, 7.21], "O77": [9.73, 9.68, 1.25], "O79": [4.92, 1.03, 5.47], "O80": [3.56, 5.31, 2.12], "O82": [4.54, 10.64, 11.03], "O86": [3.44, 2.58, 9.99], "O87": [9.07, 6.04, 7.03], "O88": [5.33, 1.18, 9.05], "O89": [10.87, 4.58, 6.22], "O93": [2.73, 6.5, 6.22], "O95": [8.38, 8.35, 6.44], "O98": [3.0, 1.17, 7.56], "O99": [10.14, 8.33, 3.55], "O100": [6.94, 7.02, 8.36], "O101": [4.04, 3.24, 3.47], "O104": [2.74, 3.97, 6.14], "O105": [8.29, 7.31, 2.35], "O106": [5.41, 7.22, 6.6], "O107": [10.08, 0.94, 8.55], "O111": [4.75, 8.9, 4.53], "P112": [10.1, -0.33, 5.91]}}]}